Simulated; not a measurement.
{"step": "NH2NH* → NHNH* + H*", "face": "Cu(111)", "about": "Part of a network of reactions for the thermal atomic layer deposition of Cu on itself. The slab was cut from the crystal at rev-vdW-DF2's lattice (a = 3.608 Å), and is 6.2 Å thick, with its lowest 50% of atoms held. In rev-vdW-DF2's tests of this slab with Cl, CO and an adatom, a finer k-mesh than the energies' moved an energy of adsorption by up to 0.02 eV (1.4%), a wider cell (where the site was the same) by 0.03 eV (2.2%), and more held layers by 0.04 eV (3.0%), where the percentages are of those energies' mean size.", "method": "Plane-wave PAW DFT in our DFT code. rev-vdW-DF2 made the structures and vibrations, from starts that learned potentials proposed, and r²SCAN+rVV10, optB88-vdW and RPBE are single points on those structures. optB88-vdW is close kin to rev-vdW-DF2, so their agreement shows little, and RPBE has no dispersion, so it binds large fragments too weakly. A star marks what is adsorbed. Each fragment is alone in its cell on a clean face, where a film that grows is crowded and rough. Energies are electronic, with no zero-point energy unless they say so. The slab is Cu64, with its lowest 32 atoms held, in a cell of 0.90 nm² by 22.5 Å, with a dipole correction. Its k-mesh is 2×2 shifted for structures and 4×4 shifted for energies, which are extrapolated from a Gaussian smearing of 0.2 eV. Each energy had a search for lower electronic states. rev-vdW-DF2's also tested for a magnet, and the other methods have spin only where it found one. Wavenumbers are with the slab held still, so by the reduced mass the stretch of a bond to one of its atoms is too low, by up to about half where that atom is much the lighter. Reactants and products are each at their lowest found, and apart, from runs that aren't among those timed here. Atoms count as bonded within 1.22 times the sum of their covalent radii plus 0.1 Å, and hollows of different stacking aren't told apart.", "search": "The learned potential PET-MAD began 18 scans and 40 guesses with the bonds half made, and refined the lowest, which it also tried at 24 other places. Another learned potential climbed from 32 copies of the lowest tops. DFT tried 3 of the lowest paths, and a lower one may exist. Moves between sites and conformers are taken to be faster than the step. One calculator jumped between all these structures, which is the likely cause of any warning on its trajectory's energy.", "known_errors": ["Against 15 barriers of small molecules on Ru, Rh, Ir and NiAl, derived from measurements (three are those of functionals that match molecular beams, one of them RPBE), the mean absolute error was 0.41 eV (46% of the mean size) in rev-vdW-DF2, 0.50 (55%) in r²SCAN+rVV10, 0.35 (39%) in optB88-vdW and 0.16 (18%) in RPBE. On average rev-vdW-DF2 put the 7 from the gas 0.56 eV (77%) too low, the 5 splittings on the surface 0.29 eV (31%) too low and the 3 recombinations 0.28 eV (22%) too high. In rev-vdW-DF2, 29 differences between them of over 0.2 eV (0.87 on average) were 58% off, and 86% had the right sign. So rev-vdW-DF2 missed our pass mark (0.2 eV and 25%, with differences under 50% off and 85% right in sign). RPBE met it. Trends between faces are barely tested. No measured case had a halogen, a precursor or a large ligand, or was on Mo or a silicide.", "A random 162 steps were searched again on PET-MAD alone, about three times as hard and from another seed. In rev-vdW-DF2 its top was over 0.1 eV lower (about 14% of a typical barrier) in 24, and that much higher in 11. Only 10 of the lower ones were converged saddles that lead to the products, and those were at most 0.5 eV lower.", "As a test of the program alone, VASP made r²SCAN+rVV10 single points on the same structures for 1099 steps of smaller fragments without spin. Its barriers differed from our DFT code's by a mean 0.004 eV (0.6% of their mean size), and by at most 0.03."], "outcome": "The top is a saddle that was converged on DFT's forces, with a negative curvature along its mode. DFT relaxations from its two sides gave the structures before and after it. Those could stop at 0.05 eV/Å, so either may be a shelf and no true minimum.", "top_above_the_reactants_eV": {"rev-vdW-DF2": 1.51, "r²SCAN+rVV10": 1.62, "optB88-vdW": 1.53, "RPBE": 1.47, "range": "0.15 eV, 10% of their mean size (0.11 eV without RPBE)"}, "reaction_energy_eV": {"rev-vdW-DF2": 0.73, "r²SCAN+rVV10": 0.66, "optB88-vdW": 0.77, "RPBE": 0.76, "range": "0.11 eV, 15% of their mean size (0.11 eV without RPBE)", "signs": "agree"}, "rates": {"about": "By transition-state theory, at kT/h over the highest in free energy of the top and the two sides, with no tunnelling, diffusion or count of equivalent paths. Where two fragments meet, a constant is per site, and is to be multiplied by both coverages. The adsorbate's atoms vibrate harmonically on a rigid slab, with imaginary modes and those under 50 cm⁻¹ raised to that, which understates the entropy of what is loosely bound.", "°C": [200, 300, 400], "forward": {"rev-vdW-DF2_zero_point_change_to_the_top_eV": -0.25, "rev-vdW-DF2_prefactor_over_the_top_at_300_°C_per_s": "3.1e+13", "log10_rate_constant_per_s": {"rev-vdW-DF2": [0.0, 2.4, 4.2], "r²SCAN+rVV10": [-1.2, 1.4, 3.3], "optB88-vdW": [-0.3, 2.2, 4.0], "RPBE": [0.4, 2.8, 4.5], "range": [1.6, 1.4, 1.2], "range_without_RPBE": [1.2, 1.0, 0.9]}}, "backward": {"rev-vdW-DF2_zero_point_change_to_the_top_eV": -0.05, "rev-vdW-DF2_prefactor_over_the_top_at_300_°C_per_s": "1.3e+13", "log10_rate_constant_per_s": {"rev-vdW-DF2": [5.3, 6.7, 7.7], "r²SCAN+rVV10": [3.3, 5.0, 6.3], "optB88-vdW": [5.4, 6.8, 7.8], "RPBE": [6.0, 7.3, 8.2], "range": [2.7, 2.3, 1.9], "range_without_RPBE": [2.1, 1.8, 1.5]}}}, "in_rev-vdW-DF2": {"apart": {"NH2NH*": "N to 2 Cu; N to 1 Cu", "H*": "H to 3 Cu", "NHNH*": "N to 2 Cu (×2)"}, "along_the_path": {"before": {"eV_against_the_top_on_the_structures_mesh": -1.48, "parting_N3–H4_Å": 1.03, "bonded": "N to 2 Cu; N to 1 Cu"}, "top": {"eV_against_the_top_on_the_structures_mesh": 0.0, "parting_N3–H4_Å": 1.48, "bonded": "N to 1 Cu (×2)"}, "after": {"eV_against_the_top_on_the_structures_mesh": -0.73, "parting_N3–H4_Å": 3.03, "bonded": "N to 1 Cu; N to 2 Cu; H to 3 Cu"}}, "at_the_top": {"bonds_to_the_slab_Å": {"N1–Cu(s)": [1.94], "N3–Cu(s)": [2.03]}, "own_bonds_Å": {"N1–H2": 1.03, "N1–N3": 1.34, "N3–H5": 1.03}, "bader_charge_e": -0.46, "bader_charges_e": {"N1": -0.59, "H2": 0.34, "N3": -0.55, "H4": -0.04, "H5": 0.37}, "work_function_eV": {"clean": 5.02, "with_it": 4.22}, "d_band_centre_of_the_bonded_atoms_when_clean_eV": -2.44, "largest_move_of_a_slab_atom_Å": 0.15, "wavenumbers_cm-1": "1106i 100 185 194 317 404 443 664 864 1000 1166 1226 1388 3273 3298", "structure_Å": "N1 0.00 0.00 1.92; H2 0.63 0.16 2.71; N3 -0.55 -1.22 1.89; H4 0.28 -2.25 1.23; H5 -0.60 -1.69 2.81; Cu(s) 0.13 0.74 0.13; Cu(s) -1.32 -1.54 0.05"}}, "run_times": ["a search for a fragment's poses with the learned potential PET-MAD (69 atoms): 139 s on 16 vCPUs (AMD EPYC).", "a search for a step's saddles with the learned potential PET-MAD (69 atoms): 709 s on 16 vCPUs (AMD EPYC).", "rev-vdW-DF2 search for a saddle and its ends in our DFT code, with the learned potential PET-MAD choosing the steps, 2 runs (69 atoms): 426 to 1,371 s each on 16 vCPUs (AMD EPYC, Intel Xeon).", "rev-vdW-DF2 relaxation of a slab in our DFT code (64 atoms): 33 s on 16 vCPUs (AMD EPYC).", "rev-vdW-DF2 single point on a slab in our DFT code, with a search for lower electronic states, 3 runs (64 to 69 atoms): 61 to 384 s each on 16 vCPUs (AMD EPYC, Intel Xeon).", "r²SCAN+rVV10 single point on a slab in our DFT code, with a search for lower electronic states, 2 runs (64 to 69 atoms): 151 to 156 s each on 16 vCPUs (AMD EPYC).", "optB88-vdW single point on a slab in our DFT code, with a search for lower electronic states, 2 runs (64 to 69 atoms): 51 to 87 s each on 16 vCPUs (AMD EPYC, Intel Xeon).", "RPBE single point on a slab in our DFT code, with a search for lower electronic states, 2 runs (64 to 69 atoms): 42 to 52 s each on 16 vCPUs (AMD EPYC).", "searches for saddles and their ends with a learned potential, and not DFT (69 atoms): 13 s on one shared H100.", "rev-vdW-DF2 force constants of an adsorbate by finite differences in our DFT code (69 atoms): 473 s on 16 vCPUs (Intel Xeon)."]}